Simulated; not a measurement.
{"formula": "K2PbO2", "space_group": "P-1", "property": "dielectric response", "method": {"name": "r²SCAN perturbation theory, at 0 K", "program": "dft", "known_error": "In our tests of r²SCAN on salts of Pb or Bi, without spin–orbit coupling, the static permittivity was typically 17% from the measured one and up to 68% (12 crystals), and no electronic permittivity under 10 was compared with a measurement."}, "notes": ["The indices and the reflectance, at normal incidence, hold well below the gap and above the vibrations, and the polarisability is by Clausius and Mossotti's relation. A single permittivity is a mean over directions, and the single index and the reflectance follow from the mean electronic permittivity. The principal indices are listed lowest first, and the birefringence is their spread.", "Tensors have x along a and y in the plane of a and b, and a Born tensor is that of the atom at its site's listed position, with a row for each direction of the field. An element's sites are numbered in the structure's order.", "The listed frequencies are harmonic, at Γ and transverse, with each degenerate set given once. Stability away from Γ wasn't calculated.", "The remaining notes are on the crystal's structure and ground state.", "The gap in r²SCAN is typically 20 to 30% too narrow, by our tests."], "structure": {"cell": {"a": 7.316, "b": 7.525, "c": 9.96, "alpha": 84.86, "beta": 70.05, "gamma": 61.23}, "sites": [["K", "2i", 0.0669, 0.452, 0.1681], ["K", "2i", 0.0793, 0.9269, 0.1736], ["K", "2i", 0.2342, 0.2736, 0.4949], ["K", "2i", 0.3956, 0.568, 0.8617], ["Pb", "2i", 0.2975, 0.7163, 0.475], ["Pb", "2i", 0.3992, 0.0598, 0.8668], ["O", "2i", 0.0568, 0.2176, 0.9857], ["O", "2i", 0.191, 0.5984, 0.3489], ["O", "2i", 0.3369, 0.4801, 0.6306], ["O", "2i", 0.4983, 0.7992, 0.0072]], "relaxed_in": "r²SCAN", "starting_structure": "a calculated one from the Materials Project"}, "values": {"static_permittivity": 7.62, "electronic_permittivity": 3.53, "ionic_permittivity": 4.1, "refractive_index": 1.88, "principal_refractive_indices": [1.833, 1.851, 1.946], "birefringence": 0.113, "reflectance_below_the_gap": 0.093, "electronic_polarisability_Å3_per_formula_unit": 12.3, "static_permittivity_tensor": [[7.96, -0.8, 0.59], [-0.8, 7.69, -1.19], [0.59, -1.19, 7.21]], "electronic_permittivity_tensor": [[3.57, -0.14, 0.12], [-0.14, 3.49, -0.14], [0.12, -0.14, 3.51]], "born_charges_e": [{"site": "K1", "mean": 1.18, "tensor": [[1.12, -0.12, 0.03], [-0.07, 1.22, 0.16], [0.04, 0.15, 1.19]]}, {"site": "K2", "mean": 1.16, "tensor": [[1.35, 0.01, 0], [-0.01, 0.99, -0.15], [-0.01, -0.18, 1.14]]}, {"site": "K3", "mean": 1.15, "tensor": [[1.39, 0.17, -0.06], [0.14, 1.09, -0.03], [0.01, -0.03, 0.96]]}, {"site": "K4", "mean": 1.21, "tensor": [[1.13, 0.08, 0.01], [0.06, 1.2, 0.12], [-0.01, 0.13, 1.29]]}, {"site": "Pb1", "mean": 1.62, "tensor": [[1.72, -0.4, 0.37], [-0.41, 1.85, -0.33], [0.38, -0.38, 1.27]]}, {"site": "Pb2", "mean": 1.62, "tensor": [[1.81, -0.54, 0.22], [-0.6, 1.38, -0.35], [0.3, -0.25, 1.65]]}, {"site": "O1", "mean": -1.91, "tensor": [[-2.37, 0.61, 0.66], [0.5, -1.64, -0.37], [0.28, -0.22, -1.73]]}, {"site": "O2", "mean": -1.94, "tensor": [[-2.47, -0.5, -0.65], [-0.05, -1.56, 0], [-0.61, -0.32, -1.8]]}, {"site": "O3", "mean": -2.06, "tensor": [[-1.76, 0.79, 0.31], [0.42, -2.53, 0.35], [0.15, 0.78, -1.9]]}, {"site": "O4", "mean": -2.0, "tensor": [[-1.94, -0.11, -0.89], [0.02, -2.0, 0.6], [-0.54, 0.33, -2.07]]}], "infrared_active_frequencies_cm-1": [36, 42, 64, 70, 90, 93, 100, 106, 116, 127, 132, 147, 157, 161, 171, 204, 214, 230, 239, 310, 325, 342, 365, 375, 401, 495, 513], "permittivity_that_each_adds": [0.18, 0.04, 0.02, 0.37, 0.22, 0.1, 0.18, 0.07, 0.02, 0.0, 0.09, 0.23, 0.03, 0.07, 0.05, 0.3, 0.08, 0.23, 0.2, 0.17, 0.25, 0.3, 0.18, 0.47, 0.06, 0.1, 0.08], "other_optical_frequencies_cm-1": [43, 54, 59, 66, 91, 93, 96, 103, 111, 114, 123, 126, 141, 146, 156, 160, 173, 179, 220, 224, 233, 243, 293, 307, 321, 328, 399, 405, 491, 509], "highest_polar_longitudinal_frequency_cm-1": 540}, "ground_state": {"method": "r²SCAN", "program": "dft", "energy_above_hull_meV_per_atom": 0, "magnetic_order": "none"}, "notes_on_the_results": {"notes": ["Of the 4.10 that the ions add to the mean permittivity, 0.47 comes from the vibration at 375 cm⁻¹ (kinetic energy 93% O) and 0.37 from that at 70 cm⁻¹ (60% K, 27% Pb and 13% O). The lowest vibration that adds 0.1 or more is at 36 cm⁻¹ (85% Pb), and adds 0.18. The polar vibrations' mean frequency, weighted by what each adds and taken over inverse squares, is 107 cm⁻¹.", "The lowest optical vibration's kinetic energy is 85% Pb, and the highest one's 94% O.", "The structure's symmetry forbids piezoelectricity."]}, "run_times": {"this_property": ["r²SCAN DFPT Γ-point phonons, permittivity and Born charges with their ground state (20 atoms, 32 k-points, further k-points of its own for the field's response): 46 s on 16 vCPUs (AMD EPYC)."]}}